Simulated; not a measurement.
{"formula": "Na2Ca3Si3O10", "space_group": "C2/c", "property": "lattice thermal conductivity", "of": {"temperature_K": 600}, "method": {"name": "the phonons' Boltzmann equation with three-phonon, four-phonon and isotope scattering, and wave-like tunnelling between branches, on forces from r²SCAN", "program": "The DFT code, phono3py 4.13 and FourPhonon 1.3, with our own scripts for the force constants", "known_error": "In our test of r²SCAN near 300 K on 7 crystals with such strongly damped phonons, it was typically a factor of 1.4 from the measured value, and mostly too low."}, "notes": ["The conductivity is a mean over directions, for the perfect lattice as it is at 0 K, whether or not that survives to this temperature.", "The force constants were fitted to the forces in 70 randomly displaced supercells, with Born charges found by perturbation theory with r²SCAN.", "The strongest bonds set the cubic forces' share, which says little of a loosely held atom.", "The carriers' medians are weighted by the heat that each mode carries, and that of the free path needn't be the product of the other two. These medians follow whichever modes still carry the heat, so more scattering can raise them.", "Branches are counted from the lowest at each wavevector.", "The phonons' mesh has 126 wavevectors, and a listed mode's share of the heat is that of all its equivalent wavevectors together. The modes nearest Γ also stand for the longer waves that the mesh misses, so their shares, and those of the lowest frequencies, depend on the mesh.", "Tunnelling between branches is in the conductivity, and is left out of the shares of the heat and of the medians.", "An element's sites are numbered in the order in which the structure lists them.", "Wavevectors q are in the reciprocal axes of the conventional cell.", "The remaining notes are on the crystal's structure and ground state.", "The gap in r²SCAN is typically 20 to 30% too narrow, by our tests."], "caution": "Some of these results are doubtful; see the notes after them.", "structure": {"cell": {"a": 16.286, "b": 5.134, "c": 11.315, "beta": 93.16}, "sites": [["Na", "8f", 0.0441, 0.232, 0.9656], ["Ca", "4c", 0.25, 0.25, 0], ["Ca", "8f", 0.1519, 0.2363, 0.7074], ["Si", "4e", 0, 0.2042, 0.25], ["Si", "8f", 0.1512, 0.312, 0.3964], ["O", "8f", 0.043, 0.0366, 0.1507], ["O", "8f", 0.0677, 0.4146, 0.314], ["O", "8f", 0.1413, 0.4392, 0.5261], ["O", "8f", 0.1554, -0.0004, 0.3909], ["O", "8f", 0.227, 0.4635, 0.3375]], "relaxed_in": "r²SCAN", "starting_structure": "a measured one from the Crystallography Open Database"}, "values": {"conductivity_W_per_m_K": 2.5, "conductivity_by_axis_W_per_m_K": null, "principal_conductivities_W_per_m_K": null, "isotopically_pure_conductivity_W_per_m_K": 2.5, "conductivity_in_100_nm_grains_W_per_m_K": 2.1, "frequency_below_which_heat_is_carried_in_100_nm_grains_cm-1": {"50%": 74, "90%": 282}, "percent_of_heat_by_the_lowest_three_branches_in_100_nm_grains": 58, "lattice_thermal_diffusivity_mm2_per_s": 0.87, "isochoric_heat_capacity_MJ_per_m3_K": 2.83, "heat_carriers": {"median_free_path_nm": 14, "median_speed_km_per_s": 3.8, "median_lifetime_ps": 3.5, "percent_of_heat_capacity_that_carries_half_the_heat": 0.44}, "frequency_below_which_heat_is_carried_cm-1": {"50%": 68, "90%": 224}, "percent_of_heat_by_frequency_cm-1": {"0 to 50": 33, "50 to 100": 40, "100 to 150": 11, "150 to 200": 5, "200 to 250": 2, "250 to 300": 1, "300 to 350": 1, "350 to 400": 0, "400 to 450": 1, "450 to 500": 1, "over 500": 4}, "percent_of_heat_by_branch": {"1": 24, "2": 19, "3": 22, "4": 5, "5": 6, "6": 2, "7 to 108": 22}, "modes_that_carry_the_most_heat": [{"branch": 3, "at": "q = (1/3, 0, 0)", "equivalent_wavevectors": 2, "frequency_cm-1": 48, "speed_km_per_s": 7.7, "lifetime_ps": 11, "percent_of_heat": 7.4}, {"branch": 1, "at": "q = (0, 0, 1/3)", "equivalent_wavevectors": 2, "frequency_cm-1": 40, "speed_km_per_s": 4.1, "lifetime_ps": 16, "percent_of_heat": 5.3}, {"branch": 1, "at": "q = (1/3, 0, 0)", "equivalent_wavevectors": 2, "frequency_cm-1": 23, "speed_km_per_s": 3.8, "lifetime_ps": 22, "percent_of_heat": 3.5}, {"branch": 2, "at": "q = (1/3, 1/7, 0)", "equivalent_wavevectors": 4, "frequency_cm-1": 51, "speed_km_per_s": 4.2, "lifetime_ps": 7.1, "percent_of_heat": 3.4}, {"branch": 3, "at": "q = (0, 0, 1/3)", "equivalent_wavevectors": 2, "frequency_cm-1": 68, "speed_km_per_s": 6.3, "lifetime_ps": 4.4, "percent_of_heat": 3.4}, {"branch": 3, "at": "q = (0, 1/7, 0)", "equivalent_wavevectors": 2, "frequency_cm-1": 65, "speed_km_per_s": 6.8, "lifetime_ps": 3.9, "percent_of_heat": 3.0}, {"branch": 2, "at": "q = (0, 1/7, 1/3)", "equivalent_wavevectors": 4, "frequency_cm-1": 57, "speed_km_per_s": 4.0, "lifetime_ps": 5.0, "percent_of_heat": 2.3}, {"branch": 5, "at": "q = (1/3, 0, 1/3)", "equivalent_wavevectors": 2, "frequency_cm-1": 99, "speed_km_per_s": 7.1, "lifetime_ps": 3.3, "percent_of_heat": 2.3}], "heat_capacity_weighted_anharmonic_linewidth_percent_of_frequency": 4.4, "cubic_forces_at_classical_thermal_displacements_percent_of_harmonic": 20, "four_phonon_percent_of_heat_carrying_phonons_scattering": 13, "tunnelling_percent_of_conductivity": 33}, "ground_state": {"method": "r²SCAN", "program": "dft", "energy_above_hull_meV_per_atom": 0, "magnetic_order": "none"}, "notes_on_the_results": {"notes": ["The direction of the lowest principal value lies 38° from a.", "The values by direction aren't settled, since the mesh of phonons is too coarse for them.", "The conductivity would be 11% higher without four-phonon scattering, and unchanged in the relaxation-time approximation.", "Our own correction for the longest sound waves, which phono3py's mesh samples poorly, gives 13% of the conductivity.", "The grains' walls are taken to scatter every phonon. The conductivity in grains includes 0.82 W/(m K) of tunnelling, which was calculated again with the walls' scattering added to the modes' widths.", "Tunnelling isn't calculated again for the mean values without four-phonon scattering and with one isotope of each element, but is held at 0.82 W/(m K).", "By the fitted force constants, the lowest optical mode at Γ is 97 cm⁻¹, moving the atoms mostly along a, with 46% of its kinetic energy on O (22% on O2 and 11% on O5), 29% on Ca (29% on Ca2) and 20% on Si (12% on Si1); and the lowest mode of the waves that double the cell, at the zone-boundary point q = (1, 0, 0), is 45 cm⁻¹, with 44% of its kinetic energy on Ca (26% on Ca1 and 18% on Ca2), 33% on O (11% on O3 and 10% on O5), 12% on Si (12% on Si2) and 11% on Na. A mode can be low because its atoms are heavy, so these shares needn't show which atom is held most loosely.", "At 600 K its phonons are strongly damped. Heat then also shifts their frequencies, which is left out, and can change the value by a third or more.", "A separate calculation of its harmonic spectrum, by frozen waves, found no imaginary mode at its own wavevectors."]}, "run_times": {"this_property": ["Drawing of randomly displaced supercells: 5 s on 4 vCPUs (Intel Xeon).", "r²SCAN single point, 74 runs: from 7 s (108 atoms, 3 k-points) to 92 s (180 atoms, 4 k-points) on 16 vCPUs, summing to 36 min.", "r²SCAN DFPT permittivity and Born charges with their ground state (36 atoms, 24 k-points, further k-points of its own for the field's response): 36 s on 16 vCPUs (Intel Xeon).", "phono3py and FourPhonon, phonon Boltzmann transport with three-phonon scattering and randomly sampled four-phonon processes, after a fit of force constants to given forces (36 atoms, 126 three-phonon q-points): 9.7 min on 16 vCPUs (AMD EPYC).", "Together these used 12 vCPU-hours."]}}